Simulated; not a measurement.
{"formula": "SrCrTi(PO4)3", "space_group": "R3c", "property": "orbital make-up of the electronic states", "method": {"name": "r²SCAN+U (U = 1 eV on Cr and 1.4 eV on Ti), with Löwdin's projections of the states", "program": "our DFT code", "known_error": "In our tests on eleven compounds of Cr to Ni, VASP's U, which acts on other orbitals than our DFT code's, gave the d states 1 to 9 points more of the valence edge, in one made the lowest empty state another band's, and moved the d states' centre up by up to 0.4 eV and the anion's p down by up to 0.6 in the five where those were compared, while another choice of orbitals often changes a share by 10 to 60% of itself."}, "notes": ["Our DFT code projects the states on free atoms' orbitals, made orthogonal by Löwdin's method, and our own script averages over energy, so counts and shares are approximate.", "A shell's centre is the mean energy of the middle 80% of its filled states, over all its element's atoms, and its marks are the means around their 10% and 90% points. Its count includes its share of the bonds, so a formally empty shell has one too.", "What a shell has below the lowest energy that is counted, as in the 2s bands of N, O and F, is left out, so its count can be short.", "Energies are from the valence-band top, and states are counted down to −12 eV. A shell may have gaps between its marks, so its centre is a mean and needn't be a level. Weight in a distant band can pull a mark far out, and the centre too.", "The U lowers the filled states of the shell that it acts on and raises the empty ones, so these figures depend on its size.", "The shares of the highest filled and the lowest empty state are means over any states that are degenerate with them. Those within 0.3 eV can differ, since a flatter band nearby can outweigh that state.", "The rest of the states lies in shells that aren't named, such as most elements' outer s, or in no orbital, as between the atoms. Most metals' empty p shells aren't projected on, so their neighbours' counts and shares take in part of that weight.", "The empty d shell of Sr is projected on for the shares, and not for the counts.", "The d shell of Sr is wide enough to take in part of the neighbours' states, so its weight in the filled states can be too high.", "The remaining notes are on the crystal's structure and ground state.", "In our tests on oxides, the gap in r²SCAN with a U missed measured ones by 0.5 eV on average, and was about as often too wide as too narrow.", "r²SCAN+U can choose the wrong magnetic order, or give one to a crystal that really has none."], "structure": {"cell": {"a": 8.474, "c": 22.562}, "sites": [["Sr", "6a", 0, 0, 0.0002], ["Cr", "6a", 0, 0, 0.1467], ["Ti", "6a", 0, 0, 0.3496], ["P", "18b", 0.0012, 0.2869, 0.2477], ["O", "18b", 0.0343, 0.1936, 0.9076], ["O", "18b", 0.0394, 0.2102, 0.1925], ["O", "18b", 0.1632, 0.464, 0.9707], ["O", "18b", 0.164, 0.4778, 0.2561]], "relaxed_in": "r²SCAN+U (U = 1 eV on Cr and 1.4 eV on Ti)", "starting_structure": "a guess, made by putting other elements into a known structure and scaling its cell"}, "values": {"filled_shells": {"Cr 3d": {"electrons_per_atom": 4.0, "centre_eV": -2.08, "lower_mark_eV": -6.0, "upper_mark_eV": 0.0}, "Ti 3d": {"electrons_per_atom": 1.9, "centre_eV": -4.65, "lower_mark_eV": -7.9, "upper_mark_eV": -1.9}, "P 3p": {"electrons_per_atom": 1.0, "centre_eV": -5.71, "lower_mark_eV": -6.8, "upper_mark_eV": -2.9}, "O 2p": {"electrons_per_atom": 5.0, "centre_eV": -3.48, "lower_mark_eV": -7.0, "upper_mark_eV": -1.1}}, "shares_within_0.3_eV_of_the_valence_band_top_percent": {"Cr 3d": 53, "O 2p": 41, "P 3p": 1, "Ti 3d": 1, "the rest": 3}, "shares_within_0.3_eV_of_the_conduction_band_bottom_percent": {"Ti 3d": 81, "O 2p": 13, "P 3p": 2, "Cr 3d": 1, "the rest": 4}, "shares_of_the_highest_filled_state_percent": {"Cr 3d": 50, "O 2p": 45, "P 3p": 1, "Sr 4d": 1, "the rest": 3}, "shares_of_the_lowest_empty_state_percent": {"Ti 3d": 82, "O 2p": 10, "P 3p": 1, "Sr 4d": 1, "the rest": 5}}, "ground_state": {"method": "r²SCAN+U", "program": "our DFT code", "energy_above_hull_meV_per_atom": 2, "magnetic_order": "antiferromagnetic"}, "run_times": {"this_property": ["Our DFT code, r²SCAN+U single point with density of states, 2 runs (36 atoms, 4×4×4 k-mesh, 8×8×8 k-mesh for the density of states, spin-polarised): 7.0 to 9.9 min each on 16 vCPUs (Intel Xeon).", "Of these, the runs added for the analysis of the shells (methods run: r²SCAN+U) used 1.9 vCPU-hours.", "Of these, the runs added for the analysis of the band edges (methods run: r²SCAN+U) used 2.6 vCPU-hours.", "A calculation may also rest on runs that weren't added for it."]}}